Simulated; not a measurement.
{"title": "Ordered monolayers of R–SH (R = ethyl) on bare monoclinic WO₃(001)", "method": "Plane-wave PAW DFT in VASP 6.6.1, at 0 K with no vibrations. rev-vdW-DF2 relaxed the structures, and r²SCAN+rVV10, optB88-vdW and BEEF-vdW are single points on those. The three vdW-DFs use VASP's recommended PAW datasets at 500 eV, and r²SCAN+rVV10 harder ones at 600 eV. The single points have real-space projectors, a dipole correction and on a metal a finer mesh of k-points than the relaxations. Smearing is Gaussian, of 0.15 eV on a metal and otherwise 0.03, and energies are extrapolated to none. At each density, rigid molecules with extended chains were packed from random starts, the learned potential PET-MAD-S with D3 relaxed and varied the best of those, and DFT relaxed the lowest few. The free molecule is the lowest of up to four conformers, with its chain extended. A second search on the potential began from the lowest arrangements of the heads and their protons that it had found with ethyl tails.", "known_errors": "This kind of calculation missed our marks against measured monolayers, each of which was compared at its measured density, or else at the one with the lowest energy per molecule. For 33 layers the change of work function was off by 0.5 to 0.6 eV (69 to 87%, by the functional), mostly too negative, which is about as poor as guessing one value. Only 8 of those were measured from a clean face, and there rev-vdW-DF2 was off by 0.4 eV (56%). The tilts of 22 were off by 23° (109%), mostly too large. The thicknesses of 13 were off by 18%, and the densities of 18 by 19%, both mostly too small. The energies are unchecked. A second, harder search of 55 random layers found a packing over 0.1 eV lower for 3 of them, by up to 0.3 eV (16%). It moved their changes of work function, which depend strongly on the packing, by about 0.14 eV (12%) on average, and by up to 1.6 eV. Finer k-points moved 16 layers' energies by at most 0.02 eV (0.3% on average). The layer is a perfect crystal with at most three molecules in its cell, on a flat face. So small a cell can space the heads unevenly, which overstates a layer's crowding. A real layer has disordered chains, domains and pinholes, and may rebuild the face, as thiolates do on Cu, Ag and Au by binding adatoms. The search started from the stated form of the head, with acidic protons free to move, so another form may be lower. No barrier to forming the layer, or to its falling apart, was calculated. The energies leave out the entropy that a gas loses on binding, and any solvent, so they don't by themselves say which density forms. ", "face": {"name": "bare monoclinic WO₃(001)", "made": "The slab was cut from the bulk crystal, with 4 layers of octahedra, of which the lowest 2 are held. Half of the outer W keep their upright O. Its back is bare and relaxed. It keeps the lattice constants of r²SCAN+rVV10, and was relaxed again in each layer's own cell.", "caveat": "The crystal's relaxed lattice is up to 2.5% from the measured one (Acta Cryst. B 25, 1420), and the slab's W planes lie 3 to 4% further apart than in that relaxed crystal."}, "molecule": {"formula": "C₂H₆S", "smiles": "SCC", "R": "ethyl"}, "equation": "R–SH → RS* + H*", "notation": "* marks what is on the face, and a negative energy is downhill from the clean face and the gas. The H* is on one of the face's anions. A tilt is from the face's normal, and the thickness runs from the clean face's highest atom to each molecule's highest, both other than H, and is averaged over the cell's molecules. The change of work function is that of the vacuum level over the face, against that under the slab. It leaves out band bending.", "layers": [{"molecules_per_nm²": 3.69, "area_per_molecule_Å²": 27.1, "molecules_in_the_cell": 2, "k_points": "2×2", "energy_of_the_equation_per_molecule_eV": {"rev-vdW-DF2": -1.1, "r²SCAN+rVV10": -1.19, "optB88-vdW": -1.25, "BEEF-vdW": -0.68}, "energy_per_area_in_rev-vdW-DF2_eV_per_nm²": -4.1, "change_of_work_function_eV": {"rev-vdW-DF2": -1.95, "r²SCAN+rVV10": -1.98, "optB88-vdW": -1.96, "BEEF-vdW": -1.93}, "thickness_Å": 2.4, "each_molecule's_bonds_to_the_face_Å": ["S–W 2.82", "S–W 2.83"], "packings_relaxed_with_the_potential": 346, "DFT's_other_packings_above_it_eV_per_molecule": [0.04, 0.29], "doubts": ["Some of these results are doubtful; see the notes after them."], "notes_on_the_results": {"doubts": ["Protons moved as it relaxed. In each cell the molecules have given none to the face, where by the equation they give 2. The values are of the relaxed structure."]}}, {"molecules_per_nm²": 1.84, "area_per_molecule_Å²": 54.2, "molecules_in_the_cell": 1, "k_points": "2×2", "energy_of_the_equation_per_molecule_eV": {"rev-vdW-DF2": -1.06, "r²SCAN+rVV10": -1.14, "optB88-vdW": -1.18, "BEEF-vdW": -0.68}, "energy_per_area_in_rev-vdW-DF2_eV_per_nm²": -2.0, "change_of_work_function_eV": {"rev-vdW-DF2": -1.32, "r²SCAN+rVV10": -1.33, "optB88-vdW": -1.32, "BEEF-vdW": -1.29}, "thickness_Å": 2.5, "each_molecule's_bonds_to_the_face_Å": ["S–W 2.80"], "packings_relaxed_with_the_potential": 163, "DFT's_other_packings_above_it_eV_per_molecule": [0.0, 0.05], "doubts": ["Some of these results are doubtful; see the notes after them."], "notes_on_the_results": {"doubts": ["Protons moved as it relaxed. In each cell the molecules have given none to the face, where by the equation they give 1. The values are of the relaxed structure."]}}], "between_the_densities": {"molecules_per_nm²_with_the_lowest_energy_per_molecule": {"rev-vdW-DF2": 3.69, "r²SCAN+rVV10": 3.69, "optB88-vdW": 3.69, "BEEF-vdW": 3.69}, "one_density_is_within_0.05_eV_of_the_lowest_in_every_method": true, "energy_of_each_added_molecule_eV": {"from 1.84 to 3.69 per nm²": {"rev-vdW-DF2": -1.1, "r²SCAN+rVV10": -1.2, "optB88-vdW": -1.3, "BEEF-vdW": -0.7}}, "note": "An added molecule's energy is a small difference between two layers, which magnifies their errors several times."}, "structure_of_one_layer": {"molecules_per_nm²": 3.69, "cell_Å": [[5.187, 5.208, 0.0], [-5.229, 5.208, 0.0], [0.0, 0.0, 36.0]], "atoms_Å": ["O -0.80 6.32 1.00 held", "O -1.10 1.44 1.01 held", "O 2.88 4.85 2.70 held", "O -2.56 7.49 2.78 held", "O -4.86 5.13 2.78 held", "W 4.05 6.33 2.66 held", "W -1.08 6.26 2.66 held", "O -2.29 4.81 2.75 held", "O 0.05 7.77 3.19 held", "W -3.74 3.76 3.41 held", "W 1.56 3.66 3.41 held", "O 0.37 5.11 3.17 held", "O 2.63 7.51 3.17 held", "O 0.11 2.53 3.24 held", "O 4.07 5.95 4.96 held", "O -1.42 6.23 4.98 held", "O 1.92 3.69 5.10 held", "O -3.69 4.07 5.10 held", "O 0.40 7.39 6.67 held", "O -2.21 2.54 6.73 held", "O 0.05 4.71 6.72 held", "W -1.01 6.20 6.66 held", "W -1.07 1.10 6.66 held", "O 0.46 2.13 6.73 held", "O 2.63 5.15 7.22 held", "W 1.60 3.62 7.29 held", "W -3.71 3.69 7.29 held", "O -0.02 9.96 7.22 held", "O -2.19 7.70 7.23 held", "O -2.53 5.11 7.28 held", "O -0.68 6.24 8.86 held", "O -0.98 1.37 8.87 held", "O 1.52 8.45 9.00", "O 1.20 3.59 9.01", "O 3.13 4.65 10.56", "O -2.56 7.26 10.63", "O -4.62 5.13 10.63", "W 4.23 6.15 10.59", "W -1.03 6.19 10.59", "O -2.03 4.61 10.65", "O 0.02 7.75 11.11", "W 1.61 8.76 11.17", "W 1.58 3.59 11.17", "O 0.55 5.15 11.13", "O 2.68 7.23 11.13", "O 0.08 2.49 11.20", "O 4.27 5.77 12.76", "O -1.33 6.14 12.77", "O 2.00 3.55 12.89", "O -3.55 3.90 12.90", "O 0.59 7.19 14.53", "O -1.96 2.45 14.56", "O 0.13 4.55 14.57", "W -0.92 6.09 14.49", "W 4.28 6.11 14.50", "O 0.66 1.93 14.64", "O 2.73 5.09 15.00", "W 1.71 3.50 15.10", "W 1.66 8.72 15.10", "O 0.09 9.79 15.10", "O -1.97 7.63 15.08", "O -2.43 5.05 15.11", "O 1.74 8.30 16.78", "O 1.37 3.51 16.81", "S -0.48 5.92 17.28", "C -1.05 7.52 17.96", "C -0.51 7.76 19.36", "H -0.77 8.31 17.26", "H -2.15 7.45 17.96", "H -0.78 6.94 20.05", "H -0.92 8.70 19.77", "H 0.59 7.85 19.35", "S -6.25 6.48 17.30", "C -4.64 5.89 17.93", "C -4.35 6.42 19.33", "H -4.72 4.80 17.92", "H -3.87 6.18 17.20", "H -4.25 7.52 19.32", "H -3.40 5.99 19.69", "H -5.14 6.14 20.03", "H -0.73 2.60 17.35", "H 0.85 6.21 17.30"]}, "run_times": ["rev-vdW-DF2 relaxation of a molecule in VASP, with the learned potential PET-MAD-S choosing the steps, 2 runs (9 atoms): 448 to 535 s each on 8 vCPUs (AMD EPYC, Intel Xeon).", "single points of a molecule in VASP, in rev-vdW-DF2, optB88-vdW, BEEF-vdW (9 atoms): 409 s on 8 vCPUs (AMD EPYC).", "single points of a molecule in VASP, in r²SCAN+rVV10 (9 atoms): 461 s on 8 vCPUs (AMD EPYC).", "search over packings with the learned potential PET-MAD-S and D3, 5 runs (82 atoms): 599 to 1,049 s each on 32 vCPUs (AMD EPYC, Intel Xeon).", "rev-vdW-DF2 relaxation in VASP, with the learned potential PET-MAD-S choosing the steps, 9 runs (64 to 82 atoms): 633 to 1,791 s each on 32 vCPUs (AMD EPYC, Intel Xeon).", "single points in VASP, in rev-vdW-DF2, optB88-vdW, BEEF-vdW, 3 runs (64 to 82 atoms): 367 to 611 s each on 32 vCPUs (AMD EPYC).", "single points in VASP, in r²SCAN+rVV10, 3 runs (64 to 82 atoms): 661 to 937 s each on 32 vCPUs (AMD EPYC, Intel Xeon).", "single points in VASP, in rev-vdW-DF2, with spin, 2 runs (73 to 82 atoms): 339 to 369 s each on 32 vCPUs (AMD EPYC).", "search over packings with the learned potential PET-MAD-S and D3, 5 runs (73 atoms): 320 to 513 s each on 16 vCPUs (AMD EPYC, Intel Xeon)."]}